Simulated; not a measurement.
{"formula": "Ba2LaCu2CoO7", "space_group": "Pmmm", "property": "Bader charges", "method": {"name": "r²SCAN+U (U = 3 eV on Cu and 2.3 eV on Co), with Bader's analysis of the density", "program": "our DFT code", "known_error": "In our tests on over 100 crystals, our DFT code's and VASP's mean charges of an element differed by 0.01 e in the median, and by about 0.3 e at most, in perchlorates, where our DFT code's match a calculation with all the electrons."}, "notes": ["Sites are numbered by element in the order of the structure's list, and are given only where an element's atoms differ by 0.05 e or more.", "A Bader charge is not an oxidation state: in a salt it's usually smaller, and in an alloy it also counts how the atoms share the space.", "Our own script averages the atoms' charges, and gives any maximum of the density on a bond between two like atoms of a non-metal or metalloid to those atoms.", "The remaining notes are on the crystal's structure and ground state.", "In our tests on ten oxides and oxychlorides of divalent Cu, the gap in r²SCAN with a U missed measured ones by 0.4 eV on average, and was from 1.0 too narrow to 0.4 too wide.", "r²SCAN+U can choose the wrong magnetic order, or give one to a crystal that really has none.", "Where Cu is beyond divalent, the gap and the moments can be false: r²SCAN with a U gave both to LaCuO₃, whose films are paramagnetic metals (Wang et al., arXiv:2504.07369, 2025)."], "values": {"mean_charges_e": {"Ba": 1.57, "La": 2.12, "Cu": 1.1, "Co": 1.32, "O": -1.25}, "charges_of_unlike_sites_e": {"O1": -1.21, "O2": -1.27, "O3": -1.27, "O4": -1.23}, "mean_basin_volumes_Å3": {"Ba": 22.2, "La": 17.0, "Cu": 10.0, "Co": 12.4, "O": 12.5}}, "structure": {"cell": {"a": 3.917, "b": 3.916, "c": 11.815}, "sites": [["Ba", "2q", 0, 0, 0.3164], ["La", "1a", 0, 0, 0], ["Cu", "2t", 0.5, 0.5, 0.1515], ["Co", "1h", 0.5, 0.5, 0.5], ["O", "1d", 0.5, 0, 0.5], ["O", "2r", 0, 0.5, 0.1346], ["O", "2s", 0.5, 0, 0.1328], ["O", "2t", 0.5, 0.5, 0.3484]], "relaxed_in": "r²SCAN+U (U = 3 eV on Cu and 2.3 eV on Co)", "starting_structure": "a calculated one from the Materials Project"}, "ground_state": {"method": "r²SCAN+U", "program": "our DFT code", "energy_above_hull_meV_per_atom": 18, "magnetic_order": "antiferromagnetic"}, "run_times": {"this_property": ["Our DFT code, r²SCAN+U single point with Bader charges (26 atoms, 100 k-points, spin-polarised): 74 s on 16 vCPUs (AMD EPYC)."]}}